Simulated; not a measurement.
{"formula": "AgPb2Cl5", "space_group": "C2/c", "property": "relaxed structure and formation energy", "method": {"name": "r²SCAN+rVV10", "program": "dft"}, "notes": ["A learned potential took the relaxation's first steps, and DFT finished it. No distortion of lower symmetry was looked for, except any that an order of spins or orbitals brings, so the crystal may be unstable against one.", "The values with spin–orbit coupling rest on a further run, with no atom moved. All the others leave it out. In our tests on four compounds of Pb, formation energies lay 0.12 eV per atom below measured enthalpies on average without the coupling, and 0.03 below with it.", "The hull is built from a list of measured and predicted phases of these elements, in the same method. Most of those were relaxed by a learned potential and then loosely by DFT, which in a few left the potential's cell as it was.", "In our tests the cohesive energies of 22 transition metals missed by 0.4 eV per atom on average, and a compound carries its elements' errors in proportion.", "Without spin–orbit coupling, which lowers free atoms of Tl, Pb, Bi and Po, the cohesive energy is too high.", "A label such as Cl1 counts that element's sites, in the structure's order.", "The formation energy is relative to fcc Ag, fcc Pb and Cl₂ molecules.", "Our list of phases has no other structure of this formula, so none was compared.", "r²SCAN+rVV10 puts Cu's and Ag's filled d levels too high, so such a compound's gap is typically 1 to 2 eV too narrow, and can close.", "With spin–orbit coupling a gap in r²SCAN+rVV10 is usually too narrow, so it needn't be nearer the real one than the gap without."], "values": {"formation_energy_eV_per_atom": -1.26, "energy_above_hull_meV_per_atom": 6, "cohesive_energy_eV_per_atom": 3.25, "band_gap_eV": 2.63, "gap_is_direct": true, "least_direct_gap_eV": 2.63, "density_g_per_cm3": 5.79, "volume_Å3_per_atom": 25.08, "magnetic_order": "none", "formation_energy_with_spin_orbit_eV_per_atom": -1.178, "band_gap_with_spin_orbit_eV": 2.02, "least_direct_gap_with_spin_orbit_eV": 2.04, "dimensions_of_bonding": 3, "is_polar": false, "nearest_neighbours_Å": {"Ag–Cl": 2.68, "Pb–Cl": 2.83}, "neighbours": {"Ag": "6 Cl (2 at 2.68, 2 at 2.73 and 2 at 2.74 Å) [AgCl₆ octahedron, angles 85 to 95°]", "Pb": "8 Cl at 2.83 to 3.33 Å", "Cl1": "4 Pb (2 at 2.95 and 2 at 3.06 Å)", "Cl2": "1 Ag at 2.73 Å and 3 Pb (1 at 2.83, 1 at 2.95 and 1 at 3.14 Å)", "Cl3": "2 Ag at 2.68 and 2.74 Å and 3 Pb (1 at 2.96, 1 at 3.05 and 1 at 3.33 Å)"}, "shortest_distances_of_other_pairs_Å": {"Ag–Pb": 3.85}, "lowest_mixture_of_other_formulas": [{"formula": "PbCl2", "space_group": "Pnma", "share_of_atoms": 0.75, "formation_energy_eV_per_atom": -1.464, "structure_is_from": "the Materials Project"}, {"formula": "AgCl", "space_group": "Fm-3m", "share_of_atoms": 0.25, "formation_energy_eV_per_atom": -0.673, "structure_is_from": "the Materials Project"}], "energy_above_that_mixture_meV_per_atom": 6}, "structure": {"cell": {"a": 15.72, "b": 6.712, "c": 7.651, "beta": 96.13}, "sites": [["Ag", "4c", 0.25, 0.25, 0], ["Pb", "8f", 0.103, 0.2316, 0.5651], ["Cl", "4e", 0, 0.0764, 0.25], ["Cl", "8f", 0.0856, 0.3799, 0.9224], ["Cl", "8f", 0.222, 0.0881, 0.3177]], "relaxed_in": "r²SCAN+rVV10", "before_relaxation": {"source": "a calculated one from the Open Quantum Materials Database", "space_group": "C2/c", "cell": {"a": 15.857, "b": 6.923, "c": 7.694, "beta": 95.58}, "sites": [["Ag", "4c", 0.25, 0.25, 0], ["Pb", "8f", 0.1021, 0.2373, 0.5604], ["Cl", "4e", 0, 0.068, 0.25], ["Cl", "8f", 0.0863, 0.3837, 0.9202], ["Cl", "8f", 0.2227, 0.0844, 0.3233]]}}, "notes_on_the_results": {"notes": ["Through its 6 Cl, Ag shares faces with 2 Pb, edges with 4 Pb, and corners with 4 Ag (Ag–Cl–Ag 140°) and 4 Pb. Through its 8 Cl, Pb shares faces with 1 Ag and 1 Pb, edges with 2 Ag and 5 Pb, and corners with 2 Ag and 5 Pb.", "The relaxed crystal is itself among the listed phases, one from OQMD.", "No moments survive from a start with parallel spins.", "The band gap is direct, at the zone-boundary point k = (1, 0, 0). The valence bands are as high at Γ, to within 0.01 eV. Here k is in the reciprocal axes of the conventional cell."], "on_the_method": {"known_error": "On compounds with a large volume per atom in our tests, it missed measured formation enthalpies by 0.06 eV per atom and volumes by 1.7% on average. Its competing phases and elements may have used any of our builds. Put on one zero, their energies agreed within 0.13 meV per atom in nine of ten, but about one magnetic run in fifty ended in another state."}}, "run_times": {"relaxation_and_ground_state": ["The learned potential PET-MAD, first guess at the structure, which DFT may not use (16 atoms): 13 s on 4 vCPUs (AMD EPYC).", "r²SCAN+rVV10 single point (16 atoms, 30 k-points, spin-polarised): 7 s on 16 vCPUs (AMD EPYC).", "r²SCAN+rVV10 single point (16 atoms, 18 k-points): 18 s on 4 vCPUs (Intel Xeon).", "r²SCAN+rVV10 relaxation, 2 runs (16 atoms): 9 s (100 k-points, 2 steps) and 15 s (30 k-points, 7 steps) on 16 vCPUs (Intel Xeon).", "r²SCAN+rVV10 single point with band energies (16 atoms, 30 k-points, bands at 72 k-points): 9 s on 16 vCPUs (AMD EPYC).", "r²SCAN+rVV10 single point with band energies (16 atoms, 30 k-points, bands at 10 k-points): 21 s on 4 vCPUs (AMD EPYC).", "r²SCAN+rVV10+SOC single point with band energies, 2 runs (16 atoms, 18 k-points): 11 s (bands at 11 k-points) and 12 s (with a search for the band edges over many further k-points) on 16 vCPUs (AMD EPYC).", "Together these used 20 vCPU-minutes."]}}